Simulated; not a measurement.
{"formula": "SrIr4P3", "space_group": "P4/mmm", "property": "plasma frequency and Fermi velocity", "method": {"name": "r²SCAN", "program": "The DFT code and BoltzTraP2 26.3.1", "known_error": "In our tests on 28 metals, its plasma frequencies missed the measured ones by 13% in the median and were mostly too high, most of all in the magnets Fe and FeSn, at 1.7 and 2.6 times the measured."}, "notes": ["BoltzTraP2 interpolated the bands from 360 irreducible k-points. The sums over the Fermi surface are at 300 K, without spin–orbit coupling. The plasma frequency is Drude's, unscreened. All electrons are taken to have one mean free path λ, which isn't calculated. Correlations that make electrons heavier are left out."], "structure": {"cell": {"a": 3.946, "c": 8.693}, "sites": [["Sr", "1a", 0, 0, 0], ["Ir", "4i", 0, 0.5, 0.3354], ["P", "1b", 0, 0, 0.5], ["P", "2h", 0.5, 0.5, 0.1943]], "relaxed_in": "r²SCAN", "starting_structure": "a calculated one from the Alexandria database"}, "values": {"plasma_frequency_eV": 4.39, "rms_fermi_velocity_1e5_m_per_s": 6.3, "resistivity_times_mean_free_path_1e-16_ohm_m2": 16.7, "lowest_plasma_frequency_eV": 3.17, "highest_plasma_frequency_eV": 4.88, "resistivity_times_mean_free_path_along_best_axis_1e-16_ohm_m2": 14.0, "resistivity_times_mean_free_path_along_worst_axis_1e-16_ohm_m2": 26.9}, "ground_state": {"method": "r²SCAN", "program": "dft", "energy_above_hull_meV_per_atom": 60, "magnetic_order": "none"}, "notes_on_the_results": {"notes": ["The plasma frequency is 4.88 eV in the ab plane and 3.17 along c, with a root mean square of 4.39. On their own k-mesh, these sums have 0.31 states per eV and atom at the Fermi level.", "The resistivity times λ is 14.0 × 10⁻¹⁶ Ω m² in the ab plane and 26.9 along c, with a harmonic mean of 16.7."]}, "run_times": {"this_property": ["r²SCAN single point with band energies, 2 runs (8 atoms, 300 k-points): 12 s (bands at 72 k-points) and 12 s (bands at 147 k-points) on 4 vCPUs (AMD EPYC).", "r²SCAN single point with band energies, 3 runs (8 atoms, 300 k-points): from 9 s (bands at 360 k-points) to 10 s (bands at 320 k-points) on 16 vCPUs (AMD EPYC), summing to 28 s.", "BoltzTraP2, band interpolation and Boltzmann transport, 3 runs (8 atoms, 4 bands): from 9 s (147 irreducible k-points) to 13 s (72 irreducible k-points) on 4 vCPUs (Intel Xeon), summing to 34 s.", "Together these used 11 vCPU-minutes."]}}